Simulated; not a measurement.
{"series": "AlN with n Zn on cation sites and n Si on cation sites, in a cell of 48 formula units, stress-free", "what_changes": "the number n", "about": "These values are gathered from the members' own records, and the series may have further members that aren't given here. A pair of members is compared in the methods that have both. The methods disagree on it if two put it in opposite orders, each by more than any stated margin, and it's otherwise too close to tell if one is within that margin. Signs are counted likewise. A percentage is null where the mean size is within the margin. Agreement between methods doesn't show that they're right.", "quantities": [{"quantity": "the rock salt phase's energy over the wurtzite phase's, in meV per formula unit", "methods_and_checks": ["DFT, from structures that the learned potential PET-MAD proposed. Each semilocal functional has its own relaxations, and any other method is a single point on those of r²SCAN+rVV10. Rock salt's cations are always quasi-random. The nearest checks against measurements follow, for r²SCAN+rVV10. The dopant's share past which rock salt is lower than wurtzite, against where it first appears in films: 33% off on 4 values (mark 25%). This missed our marks. It's 49% against 35 to 40% in AlScN, 37% against 58% in ZnMgO, and 19% against 30% in AlCrN."], "members": [{"member": "n = 0 (Al48N48)", "r²SCAN+rVV10": 300.9, "r²SCAN": 342.2, "PBEsol": 208.7, "LDA": 194.0, "HSE06": 290.4, "RPA@r²SCAN": 313.4}, {"member": "n = 2 (Al44Zn2Si2N48)", "r²SCAN+rVV10": 361.6, "r²SCAN": 403.5, "PBEsol": 267.1, "LDA": 254.8, "HSE06": 352.0}, {"member": "n = 4 (Al40Zn4Si4N48)", "r²SCAN+rVV10": 380.6, "r²SCAN": 423.1, "PBEsol": 286.3, "LDA": 275.4, "HSE06": 371.9}, {"member": "n = 6 (Al36Zn6Si6N48)", "r²SCAN+rVV10": 428.9, "r²SCAN": 472.1, "PBEsol": 332.3, "LDA": 323.1, "HSE06": 421.7}, {"member": "n = 8 (Al32Zn8Si8N48)", "r²SCAN+rVV10": 485.5, "r²SCAN": 529.2, "PBEsol": 386.7, "LDA": 379.6, "HSE06": 479.5}, {"member": "n = 12 (Al24Zn12Si12N48)", "r²SCAN+rVV10": 568.3, "r²SCAN": 612.1, "PBEsol": 468.9, "LDA": 466.7, "HSE06": 563.5}], "agreement": {"margin": 2.0, "all methods": {"on_each_member's_sign": {"agree": 6, "disagree": 0}, "on_each_pair's_order": {"agree": 15, "disagree": 0}}, "r²SCAN against r²SCAN+rVV10": {"on_each_member's_sign": {"agree": 6, "disagree": 0}, "on_each_pair's_order": {"agree": 15, "disagree": 0}, "mean_difference": 42.7, "mean_absolute_difference_as_percent_of_the_mean_size": 10.2, "mean_absolute_difference_in_changes_between_members_as_percent_of_their_mean_size": 1.1}, "PBEsol against r²SCAN+rVV10": {"on_each_member's_sign": {"agree": 6, "disagree": 0}, "on_each_pair's_order": {"agree": 15, "disagree": 0}, "mean_difference": -96.0, "mean_absolute_difference_as_percent_of_the_mean_size": 22.8, "mean_absolute_difference_in_changes_between_members_as_percent_of_their_mean_size": 2.9}, "LDA against r²SCAN+rVV10": {"on_each_member's_sign": {"agree": 6, "disagree": 0}, "on_each_pair's_order": {"agree": 15, "disagree": 0}, "mean_difference": -105.0, "mean_absolute_difference_as_percent_of_the_mean_size": 25.0, "mean_absolute_difference_in_changes_between_members_as_percent_of_their_mean_size": 1.8}, "HSE06 against r²SCAN+rVV10": {"on_each_member's_sign": {"agree": 6, "disagree": 0}, "on_each_pair's_order": {"agree": 15, "disagree": 0}, "mean_difference": -7.8, "mean_absolute_difference_as_percent_of_the_mean_size": 1.9, "mean_absolute_difference_in_changes_between_members_as_percent_of_their_mean_size": 2.3}}}, {"quantity": "the wurtzite phase's gap, in eV", "methods_and_checks": ["DFT, from structures that the learned potential PET-MAD proposed. Each semilocal functional has its own relaxations, and any other method is a single point on those of r²SCAN+rVV10. The gap counts a defect's level. The nearest checks against measurements follow. The HSE06 gap, against AlScN, AlBN, AlYN and ZnMgO films: 12% off on 13 values (mark 10%); the changes are 39% off; 7 of 8 go the right way. This missed our marks."], "members": [{"member": "n = 0 (Al48N48)", "r²SCAN+rVV10": 4.89, "r²SCAN": 4.9, "PBEsol": 4.11, "LDA": 4.42, "HSE06": 5.63, "G₀W₀@r²SCAN": 6.42}, {"member": "n = 2 (Al44Zn2Si2N48)", "r²SCAN+rVV10": 4.36, "r²SCAN": 4.37, "PBEsol": 3.67, "LDA": 3.95, "HSE06": 5.18}, {"member": "n = 4 (Al40Zn4Si4N48)", "r²SCAN+rVV10": 3.85, "r²SCAN": 3.86, "PBEsol": 3.2, "LDA": 3.44, "HSE06": 4.69}, {"member": "n = 6 (Al36Zn6Si6N48)", "r²SCAN+rVV10": 3.22, "r²SCAN": 3.23, "PBEsol": 2.62, "LDA": 2.85, "HSE06": 4.08}, {"member": "n = 8 (Al32Zn8Si8N48)", "r²SCAN+rVV10": 3.09, "r²SCAN": 3.1, "PBEsol": 2.51, "LDA": 2.75, "HSE06": 3.97}, {"member": "n = 12 (Al24Zn12Si12N48)", "r²SCAN+rVV10": 2.74, "r²SCAN": 2.75, "PBEsol": 2.2, "LDA": 2.44, "HSE06": 3.64}], "agreement": {"margin": 0.03, "all methods": {"on_each_member's_sign": {"agree": 6, "disagree": 0}, "on_each_pair's_order": {"agree": 15, "disagree": 0}}, "r²SCAN against r²SCAN+rVV10": {"on_each_member's_sign": {"agree": 6, "disagree": 0}, "on_each_pair's_order": {"agree": 15, "disagree": 0}, "mean_difference": 0.01, "mean_absolute_difference_as_percent_of_the_mean_size": 0.3, "mean_absolute_difference_in_changes_between_members_as_percent_of_their_mean_size": 0.0}, "PBEsol against r²SCAN+rVV10": {"on_each_member's_sign": {"agree": 6, "disagree": 0}, "on_each_pair's_order": {"agree": 15, "disagree": 0}, "mean_difference": -0.64, "mean_absolute_difference_as_percent_of_the_mean_size": 17.3, "mean_absolute_difference_in_changes_between_members_as_percent_of_their_mean_size": 10.4}, "LDA against r²SCAN+rVV10": {"on_each_member's_sign": {"agree": 6, "disagree": 0}, "on_each_pair's_order": {"agree": 15, "disagree": 0}, "mean_difference": -0.383, "mean_absolute_difference_as_percent_of_the_mean_size": 10.4, "mean_absolute_difference_in_changes_between_members_as_percent_of_their_mean_size": 7.2}, "HSE06 against r²SCAN+rVV10": {"on_each_member's_sign": {"agree": 6, "disagree": 0}, "on_each_pair's_order": {"agree": 15, "disagree": 0}, "mean_difference": 0.84, "mean_absolute_difference_as_percent_of_the_mean_size": 22.8, "mean_absolute_difference_in_changes_between_members_as_percent_of_their_mean_size": 6.6}}}, {"quantity": "the barrier to uniform reversal by the layered hexagonal structure, in meV per formula unit", "methods_and_checks": ["DFT, from structures that the learned potential PET-MAD proposed. Each semilocal functional has its own relaxations, and any other method is a single point on those of r²SCAN+rVV10. A barrier is its top over the starting state, so it leaves out the larger climb from any lower structure on the way. Barriers have no measured values. The nearest checks against measurements follow, for r²SCAN+rVV10. The steepest slope of a uniform reversal's energy against its polarisation, in stress-free cells, against alloy films' coercive fields: 4.0 times as large on 9 values (mark 50%). This missed our marks. In clamped AlScN it's 6 times. Films switch by nuclei and moving walls. That slope's relative changes, against those of coercive fields: the changes are 39% off; 12 of 14 go the right way. This met our marks."], "members": [{"member": "n = 0 (Al48N48)", "r²SCAN+rVV10": 226.2, "r²SCAN": 234.8, "PBEsol": 194.5, "LDA": 194.1, "HSE06": 223.6, "RPA@r²SCAN": 243.0}, {"member": "n = 2 (Al44Zn2Si2N48)", "r²SCAN+rVV10": 252.5, "r²SCAN": 261.7, "PBEsol": 218.2, "LDA": 218.0, "HSE06": 249.7}, {"member": "n = 4 (Al40Zn4Si4N48)", "r²SCAN+rVV10": 258.6, "r²SCAN": 268.1, "PBEsol": 222.3, "LDA": 222.2, "HSE06": 254.9}, {"member": "n = 6 (Al36Zn6Si6N48)", "r²SCAN+rVV10": 288.1, "r²SCAN": 298.1, "PBEsol": 249.7, "LDA": 250.6, "HSE06": 284.1}, {"member": "n = 8 (Al32Zn8Si8N48)", "r²SCAN+rVV10": 332.2, "r²SCAN": 342.2, "PBEsol": 291.3, "LDA": 293.4, "HSE06": 328.1}, {"member": "n = 12 (Al24Zn12Si12N48)", "r²SCAN+rVV10": 392.5, "r²SCAN": 402.2, "PBEsol": 349.6, "LDA": 354.7, "HSE06": 388.2}], "agreement": {"margin": 2.0, "all methods": {"on_each_member's_sign": {"agree": 6, "disagree": 0}, "on_each_pair's_order": {"agree": 15, "disagree": 0}}, "r²SCAN against r²SCAN+rVV10": {"on_each_member's_sign": {"agree": 6, "disagree": 0}, "on_each_pair's_order": {"agree": 15, "disagree": 0}, "mean_difference": 9.5, "mean_absolute_difference_as_percent_of_the_mean_size": 3.3, "mean_absolute_difference_in_changes_between_members_as_percent_of_their_mean_size": 0.9}, "PBEsol against r²SCAN+rVV10": {"on_each_member's_sign": {"agree": 6, "disagree": 0}, "on_each_pair's_order": {"agree": 15, "disagree": 0}, "mean_difference": -37.4, "mean_absolute_difference_as_percent_of_the_mean_size": 12.8, "mean_absolute_difference_in_changes_between_members_as_percent_of_their_mean_size": 7.1}, "LDA against r²SCAN+rVV10": {"on_each_member's_sign": {"agree": 6, "disagree": 0}, "on_each_pair's_order": {"agree": 15, "disagree": 0}, "mean_difference": -36.2, "mean_absolute_difference_as_percent_of_the_mean_size": 12.4, "mean_absolute_difference_in_changes_between_members_as_percent_of_their_mean_size": 4.0}, "HSE06 against r²SCAN+rVV10": {"on_each_member's_sign": {"agree": 6, "disagree": 0}, "on_each_pair's_order": {"agree": 15, "disagree": 0}, "mean_difference": -3.58, "mean_absolute_difference_as_percent_of_the_mean_size": 1.2, "mean_absolute_difference_in_changes_between_members_as_percent_of_their_mean_size": 1.2}}}, {"quantity": "the barrier on the lowest free path found, in meV per formula unit", "methods_and_checks": ["DFT, from structures that the learned potential PET-MAD proposed. Each semilocal functional has its own relaxations, and any other method is a single point on those of r²SCAN+rVV10. A barrier is its top over the starting state, so it leaves out the larger climb from any lower structure on the way. On a free path the rows of atoms needn't reverse in step, so its barrier depends on the cell's size. The main method is r²SCAN+rVV10. The other methods have only the saddle that is highest in the main one. Barriers have no measured values. The nearest checks against measurements follow, for r²SCAN+rVV10. The steepest slope of a uniform reversal's energy against its polarisation, in stress-free cells, against alloy films' coercive fields: 4.0 times as large on 9 values (mark 50%). This missed our marks. In clamped AlScN it's 6 times. Films switch by nuclei and moving walls. That slope's relative changes, against those of coercive fields: the changes are 39% off; 12 of 14 go the right way. This met our marks."], "members": [{"member": "n = 0 (Al48N48)", "r²SCAN+rVV10": 95.0, "r²SCAN": 91.4, "PBEsol": 92.5, "LDA": 96.0, "HSE06": 92.0}, {"member": "n = 2 (Al44Zn2Si2N48)", "r²SCAN+rVV10": 92.3, "r²SCAN": 88.6, "PBEsol": 90.2, "LDA": 93.6, "HSE06": 89.1}, {"member": "n = 4 (Al40Zn4Si4N48)", "r²SCAN+rVV10": 90.2, "r²SCAN": 86.5, "PBEsol": 86.8, "LDA": 90.5, "HSE06": 86.6}, {"member": "n = 6 (Al36Zn6Si6N48)", "r²SCAN+rVV10": 84.3, "r²SCAN": 80.4, "PBEsol": 81.2, "LDA": 85.1, "HSE06": 79.4}, {"member": "n = 8 (Al32Zn8Si8N48)", "r²SCAN+rVV10": 92.9, "r²SCAN": 89.5, "PBEsol": 90.3, "LDA": 93.7, "HSE06": 90.3}, {"member": "n = 12 (Al24Zn12Si12N48)", "r²SCAN+rVV10": 101.0, "r²SCAN": 96.8, "PBEsol": 98.1, "LDA": 102.4, "HSE06": 96.7}], "agreement": {"margin": 2.0, "all methods": {"on_each_member's_sign": {"agree": 6, "disagree": 0}, "on_each_pair's_order": {"agree": 13, "disagree": 0, "too_close_to_tell": 2}}, "r²SCAN against r²SCAN+rVV10": {"on_each_member's_sign": {"agree": 6, "disagree": 0}, "on_each_pair's_order": {"agree": 13, "disagree": 0, "too_close_to_tell": 2}, "mean_difference": -3.75, "mean_absolute_difference_as_percent_of_the_mean_size": 4.0, "mean_absolute_difference_in_changes_between_members_as_percent_of_their_mean_size": 5.0}, "PBEsol against r²SCAN+rVV10": {"on_each_member's_sign": {"agree": 6, "disagree": 0}, "on_each_pair's_order": {"agree": 14, "disagree": 0, "too_close_to_tell": 1}, "mean_difference": -2.77, "mean_absolute_difference_as_percent_of_the_mean_size": 3.0, "mean_absolute_difference_in_changes_between_members_as_percent_of_their_mean_size": 8.7}, "LDA against r²SCAN+rVV10": {"on_each_member's_sign": {"agree": 6, "disagree": 0}, "on_each_pair's_order": {"agree": 14, "disagree": 0, "too_close_to_tell": 1}, "mean_difference": 0.933, "mean_absolute_difference_as_percent_of_the_mean_size": 1.0, "mean_absolute_difference_in_changes_between_members_as_percent_of_their_mean_size": 7.3}, "HSE06 against r²SCAN+rVV10": {"on_each_member's_sign": {"agree": 6, "disagree": 0}, "on_each_pair's_order": {"agree": 13, "disagree": 0, "too_close_to_tell": 2}, "mean_difference": -3.6, "mean_absolute_difference_as_percent_of_the_mean_size": 3.9, "mean_absolute_difference_in_changes_between_members_as_percent_of_their_mean_size": 16.0}}}, {"quantity": "the polarisation that reverses by the layered hexagonal structure, in μC/cm²", "methods_and_checks": ["DFT, from structures that the learned potential PET-MAD proposed. Each semilocal functional has its own relaxations, and any other method is a single point on those of r²SCAN+rVV10. The nearest checks against measurements follow, for r²SCAN+rVV10. The polarisation, against the remanent one of AlScN, AlBN, AlYN, AlGdN, GaScN and ZnMgO films: 7% off on 15 values (mark 10%); the changes are 37% off; 6 of 6 go the right way. This met our marks."], "members": [{"member": "n = 0 (Al48N48)", "r²SCAN+rVV10": 135.0, "r²SCAN": 134.7, "PBEsol": 133.8, "LDA": 136.0}, {"member": "n = 2 (Al44Zn2Si2N48)", "r²SCAN+rVV10": 135.9, "r²SCAN": 135.6, "PBEsol": 134.8, "LDA": 137.1}, {"member": "n = 4 (Al40Zn4Si4N48)", "r²SCAN+rVV10": 136.5, "r²SCAN": 136.2, "PBEsol": 135.5, "LDA": 137.7}, {"member": "n = 6 (Al36Zn6Si6N48)", "r²SCAN+rVV10": 137.3, "r²SCAN": 136.9, "PBEsol": 136.4, "LDA": 138.8}, {"member": "n = 8 (Al32Zn8Si8N48)", "r²SCAN+rVV10": 138.1, "r²SCAN": 137.7, "PBEsol": 137.4, "LDA": 139.8}, {"member": "n = 12 (Al24Zn12Si12N48)", "r²SCAN+rVV10": 139.6, "r²SCAN": 139.1, "PBEsol": 139.1, "LDA": 141.6}], "agreement": {"margin": 0.3, "all methods": {"on_each_member's_sign": {"agree": 6, "disagree": 0}, "on_each_pair's_order": {"agree": 15, "disagree": 0}}, "r²SCAN against r²SCAN+rVV10": {"on_each_member's_sign": {"agree": 6, "disagree": 0}, "on_each_pair's_order": {"agree": 15, "disagree": 0}, "mean_difference": -0.367, "mean_absolute_difference_as_percent_of_the_mean_size": 0.3, "mean_absolute_difference_in_changes_between_members_as_percent_of_their_mean_size": 4.6}, "PBEsol against r²SCAN+rVV10": {"on_each_member's_sign": {"agree": 6, "disagree": 0}, "on_each_pair's_order": {"agree": 15, "disagree": 0}, "mean_difference": -0.9, "mean_absolute_difference_as_percent_of_the_mean_size": 0.7, "mean_absolute_difference_in_changes_between_members_as_percent_of_their_mean_size": 15.8}, "LDA against r²SCAN+rVV10": {"on_each_member's_sign": {"agree": 6, "disagree": 0}, "on_each_pair's_order": {"agree": 15, "disagree": 0}, "mean_difference": 1.43, "mean_absolute_difference_as_percent_of_the_mean_size": 1.0, "mean_absolute_difference_in_changes_between_members_as_percent_of_their_mean_size": 22.4}}}]}